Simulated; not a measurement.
{"conductor": "Re (hcp)", "space_group": "P6_3/mmc (194)", "shape": "a free-standing wire along [0001]", "atoms_in_the_bare_cut's_repeat": "Re13", "nominal_diameter_nm_at_r²SCAN's_lattice": 0.74, "series": ["The wires of Re (hcp) along [0001]", "Conductors' bare wires of about 0.8 nm in diameter"], "about": "The ballistic conductance counts the channels that are open along the current, with the atoms at rest. It's the most that this perfect periodic structure could pass, with ideal contacts, and isn't a resistivity: a real line conducts far less once it's longer than a mean free path, and roughness can scatter its surface's states most.", "method": "Plane-wave PAW DFT in VASP, in r²SCAN, PBEsol and RPBE, at 450 eV, with the datasets Re, about 11 Å of vacuum and no dipole correction. The structure is r²SCAN's, and in PBEsol and RPBE it's scaled evenly to that method's own bulk volume, without being relaxed again. The self-consistent run, which gives the work function, has a Gaussian smearing of 0.06 eV, and k-points that span 60 Å or more. In its fixed potential we took the bands and their slopes at 45 k-points in r²SCAN, on a mesh that is 3 times as fine near the Fermi level. Our own script then continued each level linearly across its cell of that mesh, found the chemical potential at 300 K, and averaged the number of open channels over the electrons' energies. The bulk's values are calculated likewise, along the same direction. The nominal diameter and cross-section are those of a cylinder that holds the conductor's atoms at the bulk's mean volume for an atom. The excess energy is at 0 K, over as much of the bulk crystal as its atoms make. 1 fΩ m² is 10⁻¹⁵ Ω m², and one quantum is 77.5 µS.", "structure_found_by": "Of the round cuts of about this diameter through the crystal, we took the one that breaks the fewest bonds for its girth, by a count of bonds and not by DFT. It keeps r²SCAN's bulk lattice along its axis, in the shortest repeat. PBEsol relaxed all its atoms, both as cut and from a shaken start with no symmetry. The shaken one ended no lower, to within 6 meV, so r²SCAN then relaxed the other. Longer repeats and other packings weren't searched, so it needn't be the lowest form, and a real wire might reconstruct or break up. r²SCAN's relaxation has 0.1 eV of smearing, and k-points that span 80 Å or more. With those it also tried a start with parallel moments and one with mixed signs. The cell is 0.114 eV lower with moments, so it was relaxed again with them, and the other methods start from those. Each method's final run also started from larger moments, whose state is taken, with no further relaxation, if it's over 3 meV lower. r²SCAN was also searched again with its final run's settings, from parallel and mixed moments, and the lowest settled state is taken if it's over 3 meV lower, in that method alone and with no further relaxation. Another magnetic order may be lower still.", "tests": "Our sums gave free electrons' exact conductance within 1% in one, two and three dimensions, but they can miscount at a node or a small gap, usually upwards, unless the mesh there is very fine. Several metals' bulk conductances are within about 1% of those that a second code, our DFT code, gave by another method, and CoSi's and CuAl2's within 3%. A finer mesh moved most tested bulks' by at most about 1%. In six wires, of Cu, Ru, Mo, NiAl, CoSi and NbAs, a cutoff of 600 eV, 5 Å more vacuum or denser k-points in the self-consistent run moved r²SCAN's conductance by at most 1.3%, its excess energy by 0.2% and its work function by 0.09 eV (2%). Two other settings matter more. ", "lab_check": "The conductance hasn't been checked against measurements. The work functions missed our check, on 24 clean faces of ten elements, in films of 1.5 nm or more, against Derry, Kern and Worth's recommended values (as arXiv:1902.07811 quotes them). On average r²SCAN's were 0.28 eV (5.9%) off, PBEsol's 0.20 eV (4.2%) and RPBE's 0.41 eV (8.7%), mostly too low, where our mark was 5%. Their changes between faces were 38 to 43% off, against a mark of 35%, though about 89% had the right sign.", "doubts": ["Some of these results are doubtful; see the notes after them."], "results": {"r²SCAN": {"ballistic_conductance_along": {"[0001]": {"in_quanta_of_2e2_over_h": 4.73, "per_area_of_the_cross_section_per_fOhm_m2": 0.856, "the_bulk's_per_fOhm_m2": 1.51, "over_the_bulk's": 0.566, "quanta_with_the_chemical_potential_shifted_by_eV": {"-0.2": 2.87, "-0.1": 4.12, "+0.1": 3.58, "+0.2": 5.22}, "percent_in_the_up_spin": 81, "conductivity_over_the_bulk's_if_all_states_had_one_lifetime": 0.335}}, "density_of_states_at_the_chemical_potential_per_eV_and_atom_of_the_conductor": 0.777, "the_bulk's_density_of_states": 0.708, "work_function_eV": 4.43, "excess_energy_eV_per_atom": 1.718, "excess_energy_per_nominal_surface_J_m2": 3.46, "moments_in_the_atoms'_spheres_muB": {"least": -0.17, "most": 0.26, "sum": 1.42}}, "PBEsol": {"lengths_scaled_by": 0.9967, "ballistic_conductance_along": {"[0001]": {"in_quanta_of_2e2_over_h": 4.74, "per_area_of_the_cross_section_per_fOhm_m2": 0.864, "the_bulk's_per_fOhm_m2": 1.54, "over_the_bulk's": 0.563, "quanta_with_the_chemical_potential_shifted_by_eV": {"-0.2": 2.36, "-0.1": 3.58, "+0.1": 5.39, "+0.2": 7.23}, "percent_in_the_up_spin": 80, "conductivity_over_the_bulk's_if_all_states_had_one_lifetime": 0.307}}, "density_of_states_at_the_chemical_potential_per_eV_and_atom_of_the_conductor": 1.03, "the_bulk's_density_of_states": 0.742, "work_function_eV": 4.43, "excess_energy_eV_per_atom": 1.813, "excess_energy_per_nominal_surface_J_m2": 3.67, "moments_in_the_atoms'_spheres_muB": {"least": -0.04, "most": 0.2, "sum": 1.34}}, "RPBE": {"lengths_scaled_by": 1.0086, "ballistic_conductance_along": {"[0001]": {"in_quanta_of_2e2_over_h": 4.68, "per_area_of_the_cross_section_per_fOhm_m2": 0.832, "the_bulk's_per_fOhm_m2": 1.49, "over_the_bulk's": 0.558, "quanta_with_the_chemical_potential_shifted_by_eV": {"-0.2": 2.73, "-0.1": 3.68, "+0.1": 4.58, "+0.2": 6.9}, "percent_in_the_up_spin": 81, "conductivity_over_the_bulk's_if_all_states_had_one_lifetime": 0.329}}, "density_of_states_at_the_chemical_potential_per_eV_and_atom_of_the_conductor": 0.876, "the_bulk's_density_of_states": 0.775, "work_function_eV": 4.25, "excess_energy_eV_per_atom": 1.535, "excess_energy_per_nominal_surface_J_m2": 3.04, "moments_in_the_atoms'_spheres_muB": {"least": -0.07, "most": 0.22, "sum": 1.4}}, "PBEsol+SOC": {"no_result": "It's magnetic in PBEsol, and we added spin–orbit coupling only where there are no moments."}}, "agreement_on_the_conductance_per_area": {"[0001]": {"range_across_methods_as_percent_of_their_mean": 4, "it_is": "below the bulk's in every method"}}, "inside_the_wire": {"about": "In r²SCAN. The shares of the conductance along [0001] weigh each state by its projections on the atoms' spheres, which favour d orbitals.", "a_bond_joins_atoms_of_the_ideal_cut_within_A": 3.29, "percent_of_the_bulk's_bonds_lost": 35, "mean_change_in_a_bond's_length_percent": -3.2, "widest_distance_across_between_nuclei_A": 5.4, "percent_of_atoms_that_lost_a_bond": 92, "percent_of_the_conductance_on_those": 96}, "structure_in_r²SCAN": {"repeat_A": [[4.462, 0.0, 0.0]], "currents'_directions": {"[0001]": [1.0, 0.0, 0.0]}, "atoms_A": [["Re", 1.115, 4.35, 7.534], ["Re", 3.346, 2.965, 6.735], ["Re", 3.346, 5.735, 6.735], ["Re", 3.346, 4.35, 9.133], ["Re", 1.115, 3.152, 5.202], ["Re", 1.115, 5.548, 5.202], ["Re", 3.346, 4.35, 4.549], ["Re", 1.115, 1.731, 7.663], ["Re", 1.115, 6.969, 7.663], ["Re", 1.115, 2.929, 9.738], ["Re", 1.115, 5.771, 9.738], ["Re", 3.346, 1.765, 9.027], ["Re", 3.346, 6.935, 9.027]], "their_moments_muB": [-0.18, 0.0, 0.0, 0.0, 0.26, 0.26, 0.02, 0.26, 0.26, 0.26, 0.26, 0.02, 0.02]}, "notes_on_the_results": {"doubts": ["It has moments in r²SCAN, unlike the bulk in these runs. r²SCAN tends to overestimate a metal's moments, so they may be too large or spurious."]}, "run_times": ["r²SCAN relaxation of a bulk crystal, in VASP, 2 runs (2 atoms): 23 to 32 s each on 16 vCPUs (AMD EPYC).", "r²SCAN bands of a bulk crystal, in VASP (2 atoms): 216 s on 16 vCPUs (AMD EPYC).", "PBEsol relaxation of a bulk crystal, in VASP, 2 runs (2 atoms): 10 to 29 s each on 16 vCPUs (AMD EPYC).", "PBEsol bands of a bulk crystal, in VASP (2 atoms): 91 s on 16 vCPUs (Intel Xeon).", "RPBE relaxation of a bulk crystal, in VASP, 2 runs (2 atoms): 10 to 31 s each on 16 vCPUs (AMD EPYC, Intel Xeon).", "RPBE bands of a bulk crystal, in VASP (2 atoms): 67 s on 16 vCPUs (AMD EPYC).", "PBEsol bands with spin–orbit coupling of a bulk crystal, in VASP (2 atoms): 320 s on 16 vCPUs (Intel Xeon).", "PBEsol relaxation of a wire, in VASP, 2 runs (13 atoms): 79 to 131 s each on 32 vCPUs (AMD EPYC, Intel Xeon).", "r²SCAN relaxation of a wire, in VASP, 2 runs (13 atoms): 279 to 389 s each on 32 vCPUs (AMD EPYC).", "r²SCAN single point of a wire, in VASP, 5 runs (13 atoms): 210 to 1,745 s each on 32 vCPUs (AMD EPYC, Intel Xeon).", "r²SCAN bands of a wire, in VASP (13 atoms): 1,874 s on 32 vCPUs (AMD EPYC).", "r²SCAN single point of a bulk crystal, in VASP (2 atoms): 29 s on 16 vCPUs (AMD EPYC).", "PBEsol bands of a wire, in VASP (13 atoms): 982 s on 32 vCPUs (Intel Xeon).", "PBEsol single point of a wire, in VASP (13 atoms): 128 s on 32 vCPUs (AMD EPYC).", "PBEsol single point of a bulk crystal, in VASP (2 atoms): 17 s on 16 vCPUs (AMD EPYC).", "RPBE bands of a wire, in VASP (13 atoms): 990 s on 32 vCPUs (AMD EPYC).", "RPBE single point of a wire, in VASP (13 atoms): 128 s on 32 vCPUs (AMD EPYC).", "RPBE single point of a bulk crystal, in VASP (2 atoms): 21 s on 16 vCPUs (Intel Xeon)."]}